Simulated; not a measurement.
{"formula": "Ca2GeSe3", "space_group": "Immm", "property": "Seebeck coefficient against doping and temperature", "of": {"carriers": "electrons"}, "method": {"name": "Boltzmann equation at a constant relaxation time, on HSE06's bands with spin–orbit coupling, as our own script fitted them to its levels and r²SCAN's", "program": "The DFT code and BoltzTraP2 26.3.1", "known_error": "In our only tests with gaps over 1 eV in r²SCAN, on three oxides and TiCoSb, whose gaps reach 2.2 eV, it fell short of all 14 measured coefficients, typically by a third."}, "notes": ["Each mass is that of one parabolic band with as many electrons and the same conductivity or Seebeck coefficient.", "While one sign of carrier conducts, the coefficient depends on how the relaxation time changes with energy, and not on its length. The second set of values has scattering in proportion to the density of states, which in doped crystals missed measurements by more, nearly always falling short, and sometimes had the wrong sign.", "The highest power factor is sought among the dopings of 10¹⁷ to 10²¹ per cm³ that give the coefficient the carriers' own sign, and leave the Fermi level within 0.5 eV of the gap.", "Doping only moves the Fermi level in the static crystal's bands, which is crude at 10²¹ per cm³. Phonon drag and polarons are left out, and whether the crystal can be so doped or so heated isn't calculated.", "The remaining notes are on the crystal's structure and ground state.", "The gap in r²SCAN+rVV10 is typically 20 to 30% too narrow, by our tests."], "caution": "Some of these results are doubtful; see the notes after them.", "structure": {"cell": {"a": 4.121, "b": 5.812, "c": 12.395}, "sites": [["Ca", "4i", 0, 0, 0.3336], ["Ge", "2a", 0, 0, 0], ["Se", "2d", 0.5, 0, 0.5], ["Se", "4j", 0.5, 0, 0.1613]], "relaxed_in": "r²SCAN+rVV10", "starting_structure": "a calculated one from the Alexandria database"}, "values": {"net_doping_per_cm3": [1e+18, 1e+19, 1e+20, 1e+21], "seebeck_coefficient_microvolt_per_K": {"300 K": [-492, -297, -118, -34], "600 K": [-573, -376, -185, -58], "900 K": [-623, -425, -232, -76]}, "seebeck_coefficient_with_scattering_by_density_of_states_microvolt_per_K": {"300 K": [-440, -250, -99, -27], "600 K": [-534, -337, -150, -51], "900 K": [-581, -383, -191, -72]}, "seebeck_coefficient_by_axis_microvolt_per_K": {"a": {"300 K": [-474, -279, -103, null], "600 K": [-547, -349, -156, null], "900 K": [-583, -385, -188, null]}, "b": {"300 K": [-494, -298, -118, -35], "600 K": [-574, -377, -186, -59], "900 K": [-625, -427, -233, -77]}, "c": {"300 K": [null, null, null, null], "600 K": [null, null, null, null], "900 K": [null, null, null, null]}}, "conductivity_over_relaxation_time_1e18_per_ohm_m_s": {"300 K": [0.17, 1.7, 16, 130], "600 K": [0.16, 1.6, 15, 120], "900 K": [0.15, 1.5, 15, 120]}, "conductivity_over_relaxation_time_by_axis_1e18_per_ohm_m_s": {"a": {"300 K": [0.022, 0.22, 1.9, null], "600 K": [0.018, 0.18, 1.6, null], "900 K": [0.014, 0.14, 1.3, null]}, "b": {"300 K": [0.47, 4.7, 46, 370], "600 K": [0.45, 4.5, 44, 370], "900 K": [0.43, 4.3, 42, 360]}, "c": {"300 K": [null, null, null, null], "600 K": [null, null, null, null], "900 K": [null, null, null, null]}}, "undoped_seebeck_coefficient_microvolt_per_K": {"900 K": -443}, "undoped_seebeck_coefficient_with_scattering_by_density_of_states_microvolt_per_K": {"900 K": -883}, "undoped_seebeck_coefficient_by_axis_microvolt_per_K": {"a": {"900 K": -401}, "b": {"900 K": -454}, "c": {"900 K": null}}, "undoped_conductivity_over_relaxation_time_1e18_per_ohm_m_s": {"900 K": 0.00035}, "undoped_conductivity_over_relaxation_time_by_axis_1e18_per_ohm_m_s": {"a": {"900 K": 3.4e-05}, "b": {"900 K": 0.001}, "c": {"900 K": null}}, "undoped_carriers_of_each_sign_per_cm3": {"900 K": 1700000000000000.0}, "fermi_level_above_the_conduction_band_bottom_eV": {"300 K": [-0.08, -0.02, 0.07, 0.35], "600 K": [-0.22, -0.1, 0.05, 0.34], "900 K": [-0.38, -0.19, 0.0, 0.33]}, "conductivity_mass_in_electron_masses": {"300 K": [0.17, 0.17, 0.18, 0.22], "600 K": [0.18, 0.18, 0.18, 0.23], "900 K": [0.19, 0.19, 0.19, 0.23]}, "seebeck_mass_in_electron_masses": {"300 K": [0.99, 0.99, 0.94, 1.1], "600 K": [0.93, 0.93, 0.9, 0.98], "900 K": [0.91, 0.91, 0.91, 0.88]}, "highest_power_factor_over_relaxation_time_1e10_W_per_m_K2_s": {"300 K": 23, "600 K": 54, "900 K": 93}, "doping_at_that_power_factor_per_cm3": {"300 K": 6e+19, "600 K": 2e+20, "900 K": 3e+20}, "seebeck_coefficient_at_that_power_factor_microvolt_per_K": {"300 K": -151, "600 K": -150, "900 K": -144}, "gap_of_these_bands_eV": 1.86}, "ground_state": {"method": "r²SCAN+rVV10", "program": "dft", "energy_above_hull_meV_per_atom": 68, "magnetic_order": "none"}, "notes_on_the_results": {"notes": ["The bands are r²SCAN's, corrected by a fit to HSE06's own levels at 48 k-points. Near the edges the fit misses a point that is left out of it by about 1 meV, on average.", "The bands have a gap of 1.86 eV, against a gap of 1.56 eV in r²SCAN with spin–orbit coupling.", "Within 0.3 eV of their bottom, the conduction bands have minima at the zone-boundary point k = (0.5, 0.5, 0) (2 valleys) and at the zone-boundary point k = (0, 0.5, 0.5) (2 valleys, 0.23 eV higher). Here k is in the reciprocal axes of the conventional cell. Valleys with a barrier of under 15 meV between them count as one. Where two bands cross, the interpolation can make the crossing look like a valley.", "The sums count the calculated bands' states within 1.2 eV of the band edges, with BoltzTraP2's limit on the Fermi function's argument (fd._FD_XMAX) set to 60. For the second set, our script finds the mean squared velocity at each energy in bins of 0.005 meV, on up to eight randomly shifted k-meshes.", "BoltzTraP2 interpolated the bands from 716 k-points that symmetry leaves distinct, and misses further points near the edges by about 1 meV. As a check, the sums were repeated with those further points in the interpolation, with other random shifts. That changes the given tables of Seebeck coefficients and conductivities by 1% or less, with a coefficient's size taken as at least 86 μV/K and at most 500. The values along an axis are null wherever it conducts under 2% as well as the best, since the fit's errors of a few meV can exceed the bands' own dispersion along it.", "The undoped values hang on the gap, and the coefficient above all on the assumption that electrons and holes have the same relaxation time. At 900 K they hold only for a perfect crystal, since a real one's defects can outnumber so few carriers. At 300 and 600 K so few carriers cross the gap that they aren't given.", "The values without an axis are for grains of all orientations side by side. It can conduct under 5% as well along a and along c as it does at best, so the coefficient there is of little use."]}, "run_times": {"this_property": ["r²SCAN single point, 2 runs (6 atoms): 5 s (64 k-points) and 12 s (243 k-points) on 4 vCPUs (AMD EPYC).", "r²SCAN single point with band energies, 4 runs (6 atoms, 64 k-points): from 9 s (bands at 51 k-points) to 14 s (bands at 64 k-points) on 4 vCPUs (AMD EPYC), summing to 45 s.", "r²SCAN+SOC single point with band energies, 6 runs (6 atoms, 64 k-points): from 5 s (bands at 50 k-points) to 33 s (bands at 168 k-points) on 16 vCPUs, summing to 1.9 min.", "r²SCAN+SOC single point with band energies, 3 runs (6 atoms, 64 k-points): from 16 s (bands at 4 k-points) to 18 s (bands at 8 k-points) on 4 vCPUs (Intel Xeon), summing to 52 s.", "Gaussian-process model of a hybrid's correction to the bands, 3 runs: 1 to 2 s each on 4 vCPUs (AMD EPYC), summing to 4 s.", "HSE06+SOC single point with band energies, 2 runs (6 atoms, 36 k-points, light settings): 67 s (bands at 20 k-points) and 79 s (bands at 16 k-points) on 16 vCPUs (Intel Xeon).", "BoltzTraP2, band interpolation and Boltzmann transport, 2 runs (6 atoms, 5 bands): 36 s (716 irreducible k-points) and 42 s (752 irreducible k-points) on 4 vCPUs (AMD EPYC).", "BoltzTraP2, band interpolation and search for valleys (6 atoms, 5 bands, 716 irreducible k-points): 15 s on 4 vCPUs (AMD EPYC).", "Together these used 84 vCPU-minutes."]}}